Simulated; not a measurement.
{"material": "amorphous Si₇₇Ta₂₃ oxynitride with 37% N", "family": "silicate, aluminate and oxynitride glasses", "design": {"Al": 0, "Mg": 0, "Sr": 0, "La": 0, "Y": 0, "Sc": 0, "Ta": 23, "Ti": 0, "nitrogen": 37}, "nominal_atomic_percent": {"Si": 27.65, "Ta": 8.26, "O": 40.38, "N": 23.71}, "method": "A learned potential (a NEP fitted to r²SCAN) cooled 16 melts of about 401 atoms from 4058 K at 7 K/ps in LAMMPS. Anions were kept from pairing in the melts, and any percentage of N in the name is of the anions. The densities and neighbours are the potential's, at 300 K, over the 16 that stayed amorphous. The mean coordination counts the anions around a cation, which lie within 2.1 Å of Si and 2.6 Å of Ta, or 0.1 Å more for nitrogen. The neighbours are counted in the same way. The rest are means over small cells, which the potential quenched faster. r²SCAN in the DFT code relaxed the atoms without spin, in a cell whose volume the potential had set, and HSE06 was run on the result. A gap lies between a cell's highest filled and lowest empty levels at Γ, so tail and defect states count. The formation energy is from the elements' crystals and O₂ and N₂ molecules, with no correction. The quench is many orders of magnitude faster than any real melt's, and the glass has no hydrogen or pores, so a deposited film may be denser or lighter. This composition may crystallise, unmix or lose nitrogen when it is really melted.", "check_against_measurements": {"summary": "This method's density was compared with 56 measurements on bulk silicate, aluminate and oxynitride glasses, of which 23 were new after the potential's last refit. It was 4% low on average and 11% low at worst, in the only glass with Ta, and a change between two glasses was off by 3.7% (root mean square). Only one glass had Ti, and every one with nitrogen also had Mg, Sr, Sc, Y or La. The number density is the same quantity over the known mean mass, so it has the same errors. No deposited film was compared, and nor was any gap, formation energy or coordination number.", "properties": {"density": {"bar": "met", "least_change_taken_as_resolved": "8%"}, "number density": {"bar": "met", "least_change_taken_as_resolved": "8%"}}}, "density_g_per_cm3": {"mean": 3.934, "standard_error": 0.014}, "atoms_per_nm3": {"mean": 72.953, "standard_error": 0.236}, "mean_coordination": {"mean": 4.224, "standard_error": 0.007}, "formation_energy_ev_per_atom": {"mean": -2.106, "standard_error": 0.006}, "r2scan_gap_ev": {"mean": 2.167, "standard_error": 0.311}, "hse06_gap_ev": {"mean": 3.081, "standard_error": 0.332}, "each_glass_density_g_per_cm3": [3.921, 3.996, 3.888, 3.918, 3.962, 3.915, 3.957, 3.915, 3.859, 4.022, 4.0, 3.948, 3.976, 3.958, 3.823, 3.877], "neighbours": {"Si": {"O": {"number": 2.283, "distance_angstrom": 1.637}, "N": {"number": 1.716, "distance_angstrom": 1.733}}, "Ta": {"O": {"number": 2.425, "distance_angstrom": 1.978}, "N": {"number": 2.554, "distance_angstrom": 2.033}}}, "small_cells": {"asked": 6, "relaxed": 6, "with_hse06": 6, "whose_relaxation_ended_early": 0, "with_crystalline_order": 0}, "run_times": ["a learned potential's quench at 7 K/ps in LAMMPS, 4 melts to a run, 4 runs (401 atoms): 5,272 to 5,319 s each on 4 vCPUs (AMD EPYC).", "a learned potential's quench of 6 small cells in LAMMPS (81 atoms): 233 s on 4 vCPUs (AMD EPYC).", "r²SCAN relaxation, 6 runs (75 to 83 atoms): 40 to 82 s each on 16 vCPUs (AMD EPYC, Intel Xeon).", "r²SCAN single point, 6 runs (75 to 83 atoms): 6 to 12 s each on 16 vCPUs (AMD EPYC, Intel Xeon).", "HSE06 single point, 6 runs (75 to 83 atoms): 13 to 23 s each on 16 vCPUs (AMD EPYC)."]}